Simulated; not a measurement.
{"formula": "Ba5GeO4Br6", "space_group": "C2/c", "property": "relaxed structure and formation energy", "method": {"name": "r²SCAN+rVV10", "program": "dft"}, "notes": ["A learned potential took the relaxation's first steps, and DFT finished it. No distortion of lower symmetry was looked for, except any that an order of spins or orbitals brings, so the crystal may be unstable against one.", "The hull is built from a list of measured and predicted phases of these elements, in the same method. Most of those were relaxed by a learned potential and then loosely by DFT, which in a few left the potential's cell as it was.", "A label such as Ba1 counts that element's sites, in the structure's order.", "Our list of phases has no other structure of this formula, so none was compared.", "The gap in r²SCAN+rVV10 is typically 20 to 30% too narrow, by our tests."], "values": {"formation_energy_eV_per_atom": -2.668, "energy_above_hull_meV_per_atom": 0, "cohesive_energy_eV_per_atom": 4.89, "band_gap_eV": 4.95, "gap_is_direct": true, "least_direct_gap_eV": 4.95, "density_g_per_cm3": 4.98, "volume_Å3_per_atom": 27.17, "magnetic_order": "none", "dimensions_of_bonding": 3, "is_polar": false, "nearest_neighbours_Å": {"Ge–O": 1.76, "Ba–O": 2.6, "Ba–Br": 3.16}, "neighbours": {"Ba1": "2 O at 2.64 Å (64° apart), 6 Br (2 at 3.16, 2 at 3.33 and 2 at 3.44 Å) and 1 Ge at 3.32 Å", "Ba2": "3 O (1 at 2.60, 1 at 2.72 and 1 at 2.89 Å), 6 Br at 3.23 to 3.75 Å and 1 Ge at 3.48 Å", "Ba3": "2 O at 2.63 and 2.71 Å (65° apart), 7 Br at 3.22 to 3.72 Å and 1 Ge at 3.27 Å", "Ge": "4 O (2 at 1.76 and 2 at 1.77 Å) [GeO₄ tetrahedron, angles 105 to 122°]", "O1 and O2": "1 Ge at 1.76 to 1.77 Å and 3 Ba at 2.60 to 2.89 Å", "Br1": "6 Ba (2 at 3.34, 2 at 3.44 and 2 at 3.54 Å)", "Br2": "4 Ba (2 at 3.42 and 2 at 3.45 Å)", "Br3": "5 Ba at 3.16 to 3.58 Å", "Br4": "6 Ba at 3.22 to 3.75 Å"}, "shortest_distances_of_other_pairs_Å": {"Ba–Ba": 3.95}, "lowest_mixture_of_other_formulas": [{"formula": "Ba3GeO4Br2", "space_group": "P2_1/c", "share_of_atoms": 0.625, "formation_energy_eV_per_atom": -2.725, "structure_is_from": "OQMD"}, {"formula": "BaBr2", "space_group": "Pnma", "share_of_atoms": 0.375, "formation_energy_eV_per_atom": -2.556, "structure_is_from": "the Materials Project"}], "energy_above_that_mixture_meV_per_atom": -6}, "structure": {"cell": {"a": 9.713, "b": 15.17, "c": 12.21, "beta": 104.86}, "sites": [["Ba", "4e", 0, 0.7075, 0.25], ["Ba", "8f", 0.0523, 0.1244, 0.4855], ["Ba", "8f", 0.1569, 0.423, 0.1339], ["Ge", "4e", 0, 0.9264, 0.25], ["O", "8f", 0.083, 0.0178, 0.8754], ["O", "8f", 0.1266, 0.145, 0.7144], ["Br", "4c", 0.25, 0.25, 0], ["Br", "4e", 0, 0.2552, 0.25], ["Br", "8f", 0.1322, 0.3503, 0.5502], ["Br", "8f", 0.1867, 0.4686, 0.8655]], "relaxed_in": "r²SCAN+rVV10", "before_relaxation": {"source": "a calculated one from the Open Quantum Materials Database", "space_group": "C2/c", "cell": {"a": 9.864, "b": 15.343, "c": 12.262, "beta": 104.6}, "sites": [["Ba", "4e", 0, 0.7067, 0.25], ["Ba", "8f", 0.056, 0.1244, 0.4851], ["Ba", "8f", 0.1586, 0.422, 0.1341], ["Ge", "4e", 0, 0.926, 0.25], ["O", "8f", 0.083, 0.0184, 0.8758], ["O", "8f", 0.1259, 0.1455, 0.7134], ["Br", "4c", 0.25, 0.25, 0], ["Br", "4e", 0, 0.2547, 0.25], ["Br", "8f", 0.1298, 0.3507, 0.5486], ["Br", "8f", 0.1836, 0.4686, 0.8645]]}}, "notes_on_the_results": {"notes": ["Through its 2 O and 6 Br, Ba1 shares faces with 6 Ba, edges with 4 Ba and 1 Ge, and corners with 6 Ba. Through its 3 O and 6 Br, Ba2 shares faces with 5 Ba, edges with 4 Ba and 1 Ge, and corners with 8 Ba and 1 Ge. Through its 2 O and 7 Br, Ba3 shares faces with 7 Ba, edges with 3 Ba and 1 Ge, and corners with 7 Ba. Through its 4 O, Ge shares edges with 5 Ba, and corners with 2 Ba.", "The formation energy is relative to bcc Ba, diamond Ge, O₂ molecules and solid Br₂.", "The relaxed crystal is itself among the listed phases, one from OQMD.", "No moments survive from a start with parallel spins.", "The band gap is direct, at Γ."], "on_the_method": {"known_error": "On compounds with a large volume per atom in our tests, it missed measured formation enthalpies by 0.06 eV per atom and volumes by 1.7% on average. Its competing phases and elements may have used any of our builds. Put on one zero, their energies agreed within 0.13 meV per atom in nine of ten, but about one magnetic run in fifty ended in another state."}}, "run_times": {"relaxation_and_ground_state": ["The learned potential PET-MAD, first guess at the structure, which DFT may not use (32 atoms): 18 s on 4 vCPUs (AMD EPYC).", "r²SCAN+rVV10 single point, 2 runs (32 atoms): 7 s (12 k-points, spin-polarised) and 28 s (45 k-points) on 16 vCPUs.", "r²SCAN+rVV10 relaxation (32 atoms, 12 k-points, 5 steps): 9 s on 16 vCPUs (AMD EPYC).", "r²SCAN+rVV10 single point with band energies, 2 runs (32 atoms, 12 k-points): 5 s (bands at 5 k-points) and 19 s (bands at 56 k-points) on 16 vCPUs (AMD EPYC).", "Together these used 19 vCPU-minutes."]}}